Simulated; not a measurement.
{"formula": "K2CaMgSb2", "space_group": "P-4m2", "property": "lattice thermal conductivity", "of": {"temperature_K": 300}, "method": {"name": "the phonons' Boltzmann equation with three-phonon, four-phonon and isotope scattering, and wave-like tunnelling between branches, on forces from r²SCAN+rVV10", "program": "The DFT code, phono3py 4.13 and FourPhonon 1.3, with our own scripts for the force constants", "known_error": "In our test of r²SCAN near 300 K on 44 crystals that are bonded in three dimensions, it lay typically 13% above single crystals' measured values and 50% above polycrystals', and one in ten was off by a factor of 2."}, "notes": ["Ca and Mg are ordered here on sites with like surroundings, over which a real sample may mix them at random. The conductivity is the ordered model's. Scattering by disorder is left out, so the disordered alloy's may be several times lower, above all where it mixes unlike masses.", "The conductivity is a mean over directions, for the perfect lattice as it is at 0 K, whether or not that survives to this temperature.", "The force constants were fitted to the forces in 156 randomly displaced supercells, with Born charges found by perturbation theory with r²SCAN.", "The strongest bonds set the cubic forces' share, which says little of a loosely held atom.", "The carriers' medians are weighted by the heat that each mode carries, and that of the free path needn't be the product of the other two. These medians follow whichever modes still carry the heat, so more scattering can raise them.", "Branches are counted from the lowest at each wavevector.", "The phonons' mesh has 2,025 wavevectors, and a listed mode's share of the heat is that of all its equivalent wavevectors together. The modes nearest Γ also stand for the longer waves that the mesh misses, so their shares, and those of the lowest frequencies, depend on the mesh.", "Tunnelling between branches is in the conductivity, and is left out of the shares of the heat and of the medians.", "Wavevectors q are in the reciprocal axes of the conventional cell.", "The values leave out spin–orbit coupling.", "The remaining notes are on the crystal's structure and ground state.", "The gap in r²SCAN+rVV10 is typically 20 to 30% too narrow, by our tests.", "With spin–orbit coupling a gap in r²SCAN+rVV10 is usually too narrow, so it needn't be nearer the real one than the gap without."], "structure": {"cell": {"a": 5.021, "c": 8.243}, "sites": [["K", "2g", 0, 0.5, 0.3586], ["Ca", "1a", 0, 0, 0], ["Mg", "1b", 0.5, 0.5, 0], ["Sb", "2g", 0, 0.5, 0.7927]], "relaxed_in": "r²SCAN+rVV10", "starting_structure": "a calculated one from the Open Quantum Materials Database"}, "values": {"conductivity_W_per_m_K": 2.1, "conductivity_by_axis_W_per_m_K": {"a": 2.5, "b": 2.5, "c": 1.2}, "isotopically_pure_conductivity_W_per_m_K": 2.1, "conductivity_in_100_nm_grains_W_per_m_K": 1.5, "conductivity_by_axis_within_one_100_nm_grain_W_per_m_K": {"a": 1.9, "b": 1.9, "c": 0.84}, "frequency_below_which_heat_is_carried_in_100_nm_grains_cm-1": {"50%": 48, "90%": 123}, "percent_of_heat_by_the_lowest_three_branches_in_100_nm_grains": 81, "lattice_thermal_diffusivity_mm2_per_s": 1.8, "isochoric_heat_capacity_MJ_per_m3_K": 1.15, "heat_carriers": {"median_free_path_nm": 23, "median_speed_km_per_s": 2.0, "median_lifetime_ps": 11, "percent_of_heat_capacity_that_carries_half_the_heat": 2.0}, "frequency_below_which_heat_is_carried_cm-1": {"50%": 41, "90%": 97}, "percent_of_heat_by_frequency_cm-1": {"0 to 20": 20, "20 to 40": 30, "40 to 60": 29, "60 to 80": 9, "80 to 100": 3, "100 to 120": 2, "120 to 140": 1, "140 to 160": 0, "160 to 180": 1, "180 to 200": 2, "over 200": 4}, "percent_of_heat_by_branch": {"1": 28, "2": 29, "3": 29, "4": 1, "5": 1, "6": 0, "7 to 18": 12}, "modes_that_carry_the_most_heat": [{"branch": 3, "at": "q = (1/15, 0, 0)", "equivalent_wavevectors": 4, "frequency_cm-1": 17, "speed_km_per_s": 3.9, "lifetime_ps": 61, "percent_of_heat": 3.2}, {"branch": 3, "at": "q = (1/15, 0, 1/9)", "equivalent_wavevectors": 8, "frequency_cm-1": 22, "speed_km_per_s": 3.4, "lifetime_ps": 34, "percent_of_heat": 2.5}, {"branch": 2, "at": "q = (1/15, 0, 1/9)", "equivalent_wavevectors": 8, "frequency_cm-1": 13, "speed_km_per_s": 2.1, "lifetime_ps": 85, "percent_of_heat": 2.4}, {"branch": 3, "at": "q = (0, 0, 1/9)", "equivalent_wavevectors": 2, "frequency_cm-1": 16, "speed_km_per_s": 3.5, "lifetime_ps": 95, "percent_of_heat": 2.1}, {"branch": 2, "at": "q = (1/15, 1/15, 1/9)", "equivalent_wavevectors": 8, "frequency_cm-1": 17, "speed_km_per_s": 2.3, "lifetime_ps": 56, "percent_of_heat": 1.7}, {"branch": 1, "at": "q = (1/15, 0, 0)", "equivalent_wavevectors": 4, "frequency_cm-1": 8, "speed_km_per_s": 1.9, "lifetime_ps": 120, "percent_of_heat": 1.6}, {"branch": 2, "at": "q = (1/15, 1/15, 0)", "equivalent_wavevectors": 4, "frequency_cm-1": 15, "speed_km_per_s": 2.4, "lifetime_ps": 79, "percent_of_heat": 1.4}, {"branch": 3, "at": "q = (2/15, 1/15, 1/9)", "equivalent_wavevectors": 16, "frequency_cm-1": 40, "speed_km_per_s": 3.4, "lifetime_ps": 13, "percent_of_heat": 1.3}], "heat_capacity_weighted_anharmonic_linewidth_percent_of_frequency": 2.3, "cubic_forces_at_classical_thermal_displacements_percent_of_harmonic": 20, "four_phonon_percent_of_heat_carrying_phonons_scattering": 11, "tunnelling_percent_of_conductivity": 3}, "ground_state": {"method": "r²SCAN+rVV10", "program": "dft", "energy_above_hull_meV_per_atom": 12, "magnetic_order": "none"}, "notes_on_the_results": {"notes": ["The conductivity would be 14% higher without four-phonon scattering, and 1% lower in the relaxation-time approximation.", "Our own correction for the longest sound waves, which phono3py's mesh samples poorly, gives 8% of the conductivity.", "The grains' walls are taken to scatter every phonon. The conductivity in grains includes 0.07 W/(m K) of tunnelling, which was calculated again with the walls' scattering added to the modes' widths. The values by axis within one grain include tunnelling.", "Tunnelling isn't calculated again for the mean values without four-phonon scattering and with one isotope of each element, but is held at 0.07 W/(m K).", "By the fitted force constants, the lowest optical mode at Γ is 76 cm⁻¹, moving the atoms mostly perpendicular to c, with 66% of its kinetic energy on Sb and 33% on K; and the lowest mode of the waves that double the cell, at Z, is 24 cm⁻¹, moving the atoms mostly perpendicular to c, with 72% of its kinetic energy on Sb and 12% on Ca. Under 40 cm⁻¹ the fit can be off by tens of cm⁻¹, and can hide a weak instability. A mode can be low because its atoms are heavy, so these shares needn't show which atom is held most loosely.", "A separate calculation of its harmonic spectrum, by frozen waves, found no imaginary mode at its own wavevectors."]}, "run_times": {"this_property": ["Drawing of randomly displaced supercells: 1 s on 4 vCPUs (AMD EPYC).", "r²SCAN+rVV10 single point, 84 runs: from 4 s (30 atoms, 2×2×2 k-mesh) to 32 s (30 atoms, 18 k-points) on 16 vCPUs, summing to 10 min.", "r²SCAN+rVV10 single point, 76 runs: from 8 s (18 atoms, 12 k-points) to 12 s (24 atoms, 2×2×2 k-mesh) on 4 vCPUs (AMD EPYC), summing to 12 min.", "r²SCAN DFPT permittivity and Born charges with their ground state (6 atoms, 72 k-points, 432-point k-mesh for the density and further k-points of its own for the field's response): 41 s on 4 vCPUs (AMD EPYC).", "phono3py and FourPhonon, phonon Boltzmann transport with three-phonon scattering and randomly sampled four-phonon processes, after a fit of force constants to given forces (6 atoms, 2,025 three-phonon q-points): 4.4 min on 16 vCPUs (AMD EPYC).", "Together these used 4.7 vCPU-hours."]}}